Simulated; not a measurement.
{"formula": "Fe2(SeO3)3", "space_group": "P6_3/m", "property": "relaxed structure and ground state", "method": {"name": "HSEsol", "program": "dft", "in_general": "The crystal is relaxed with density functional theory in a plane-wave PAW code, using HSEsol, a hybrid of PBEsol with a quarter of exact exchange at short range, with spin. DFT starts from a learned potential's guess (PET-MAD or PET-OMat) where that lies near the starting structure, and from the starting structure too where the guess goes far. A few collinear magnetic orders are tried wherever a moment survives, and the relaxation keeps the starting symmetry unless such an order lowers it. All this is at 0 K, for perfectly ordered crystals, without zero-point energy, spin–orbit coupling, a Hubbard U or long-range dispersion forces. Here r²SCAN relaxes each crystal first and searches its magnetic orders. HSEsol then relaxes it again on a coarser k-mesh, and its energy is corrected to the usual mesh by the change that r²SCAN shows between the two. In HSE06, where we tested it, that leaves an error of about 2 meV per atom in an insulator, and up to 20 in a metal. Where both functionals give a crystal no moments and a gap of over 0.15 eV, and r²SCAN shows that the coarser mesh displaces its structure, that is corrected in the same way.", "caveats": ["HSEsol keeps HSE06's screening length, which HSE06's authors chose partly by its agreement with 13 solids' measured band gaps, and this crystal may have been among them."]}, "structure": {"cell": {"a": 7.894, "c": 7.273}, "sites": [["Fe", "4f", "1/3", "2/3", 0.046], ["Se", "6h", 0.3055, 0.0317, 0.25], ["O", "6h", 0.122, 0.5212, 0.25], ["O", "12i", 0.1765, 0.7568, 0.5705]], "relaxed_in": "HSEsol", "starting_structure": "a measured one from the Crystallography Open Database", "before_relaxation": {"space_group": "P6_3/m", "cell": {"a": 7.872, "c": 7.326}, "sites": [["Fe", "4f", "1/3", "2/3", 0.0461], ["Se", "6h", 0.3037, 0.0338, 0.25], ["O", "6h", 0.1197, 0.5204, 0.25], ["O", "12i", 0.1794, 0.7627, 0.5707]]}}, "values": {"volume_Å3_per_atom": 14.02, "density_g_per_cm3": 4.17, "formation_energy_eV_per_atom": -1.153, "band_gap_eV": 3.65, "least_direct_gap_eV": 3.69, "magnetic_order": "antiferromagnetic", "net_spin_moment_μB_per_formula_unit": 0.0, "largest_atomic_spin_moment_μB": 3.96}, "measured": ["Measured at an unlisted temperature: a = 7.872 Å and c = 7.326 Å (Kovrugin et al., The Journal of Physical Chemistry C, 2016; COD 1542288). The relaxed volume is 0.2% smaller. In the measured cell, the relaxed fractional coordinates put every atom within 0.04 Å of its measured place."], "notes_on_the_results": {"notes": ["Relaxed Fe₂(SeO₃)₃: space group P6_3/m, 28 atoms in the primitive cell, 14.02 Å³ per atom, 4.17 g/cm³", "Neighbours: Fe has 6 O (3 at 1.91 and 3 at 2.09 Å) [FeO₆ octahedron, angles 75 to 102°]. Se has 3 O (2 at 1.67 and 1 at 1.71 Å) [SeO₃ trigonal pyramid]. O1 has 1 Se at 1.71 Å and 2 Fe at 2.09 Å. O2 has 1 Se at 1.67 Å and 1 Fe at 1.91 Å (Se–O–Fe 145°). The shortest Fe–Fe distance is 2.97 Å.", "Formation energy: −1.153 eV per atom, from ferromagnetic bcc Fe (space group Im-3m), trigonal Se (space group P3_121) and O₂ molecules.", "Magnetism: antiferromagnetic, with no net moment. Spins are opposed in all of the Fe–Fe pairs at 2.97 Å. The spins form alternating (111) layers, 1.7 Å apart. The moments within atomic spheres, whose radii are about 0.4 of each atom's shortest bond and so grow with it, are Fe ±3.96, O2 ±0.08 μB. r²SCAN searched the magnetic orders from 12 collinear starts, and its best with opposed spins was then relaxed in HSEsol, as were parallel spins. In HSEsol it lies 21 meV per Fe below them. In r²SCAN itself, the best order with opposed spins lies 40 meV per Fe below parallel spins.", "r²SCAN had relaxed the crystal to 14.32 Å³ per atom.", "Band gap (HSEsol): 3.65 eV, indirect, from a point near k = (0.19, 0.12, 0.17) to Γ. At their nearest, the two edges' k-points lie 0.29 Å⁻¹ apart. The least direct gap is 3.69 eV, at a point near k = (0.09, 0.09, 0.14). On this structure r²SCAN's gap is 1.97 eV, and its least direct gap is 2.01 eV. Here k is in the reciprocal axes of the conventional cell."]}, "run_times": {"this_calculation": ["The learned potential PET-OMat, first guess at the structure, which DFT may not use (28 atoms): 10 s on 4 vCPUs (AMD EPYC).", "r²SCAN single point, 18 runs: from 7 s (28 atoms, 3×3×3 k-mesh, light settings) to 98 s (28 atoms, 5×5×5 k-mesh, spin-polarised) on 4 vCPUs, summing to 11 min.", "r²SCAN single point, 3 runs (28 atoms, 5×5×5 k-mesh, spin-polarised): 11 to 36 s each on 16 vCPUs (AMD EPYC), summing to 61 s.", "r²SCAN relaxation, 2 runs (28 atoms, 3×3×3 k-mesh, spin-polarised): 14 s (7 steps) and 15 s (6 steps) on 16 vCPUs (Intel Xeon).", "HSEsol single point, 4 runs (28 atoms, 3×3×3 k-mesh, spin-polarised): 2.0 to 2.2 min each on 32 vCPUs (AMD EPYC), summing to 8.6 min.", "PBEsol+U single point, 2 runs (28 atoms, 2×2×2 k-mesh, spin-polarised): 9 to 11 s each on 4 vCPUs.", "HSEsol relaxation, 2 runs (28 atoms, 3×3×3 k-mesh, spin-polarised, 7 steps): 9.6 to 10 min each on 32 vCPUs (AMD EPYC).", "r²SCAN single point with band energies, 3 runs (28 atoms, 5×5×5 k-mesh, spin-polarised): from 28 s (bands at 58 k-points) to 63 s (bands at 42 k-points) on 16 vCPUs (AMD EPYC), summing to 2.0 min.", "HSEsol single point with band energies (28 atoms, 3×3×3 k-mesh, bands at 3 k-points, spin-polarised): 5.5 min on 16 vCPUs (AMD EPYC).", "Together these used 18 vCPU-hours."]}}